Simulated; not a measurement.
{"formula": "Ce3Al", "space_group": "P6_3/mmc", "property": "relaxed structure and ground state", "method": {"name": "optB86b-vdW", "program": "VASP 6.6.1", "in_general": "The crystal is relaxed with density functional theory in VASP, a plane-wave PAW code, using optB86b-vdW, a nonlocal van der Waals functional, with spin. DFT starts from a learned potential's guess (PET-MAD or PET-OMat) where that lies near the starting structure, and from the starting structure too where the guess goes far. A few collinear magnetic orders are tried wherever a moment survives, and the relaxation keeps the starting symmetry unless such an order lowers it. All this is at 0 K, for perfectly ordered crystals, without zero-point energy, spin–orbit coupling or a Hubbard U. VASP gives the energies, forces and stresses, and our own optimiser moves the atoms and the cell, with the stress corrected for the finite cutoff.", "caveats": ["A partly filled f shell can have several states, which VASP didn't search, so this one may not be the lowest. We haven't tested this functional against measurements on such crystals."]}, "notes": ["Ce's 4f electrons are in the valence. Functionals often place such levels poorly, and we haven't tested optB86b-vdW on them.", "A partly filled f shell can have several states, which VASP didn't search, so this one may not be the lowest. We haven't tested this functional against measurements on such crystals."], "caution": "Some of these results are doubtful; see the notes after them.", "structure": {"cell": {"a": 6.678, "c": 5.17}, "sites": [["Ce", "6h", 0.8198, 0.6396, 0.25], ["Al", "2c", "1/3", "2/3", 0.25]], "relaxed_in": "optB86b-vdW", "starting_structure": "a measured one from the Crystallography Open Database", "before_relaxation": {"space_group": "P6_3/mmc", "cell": {"a": 7.043, "c": 5.451}, "sites": [["Ce", "6h", 0.8238, 0.6476, 0.25], ["Al", "2c", "1/3", "2/3", 0.25]]}}, "values": {"volume_Å3_per_atom": 24.96, "density_g_per_cm3": 7.44, "formation_energy_eV_per_atom": -0.134, "band_gap_eV": 0.0, "magnetic_order": "ferromagnetic", "net_spin_moment_μB_per_formula_unit": 1.69, "largest_atomic_spin_moment_μB": 0.48}, "measured": ["Measured at an unlisted temperature: a = 7.043 Å and c = 5.451 Å (Havinga, Journal of the Less-Common Metals 41, 241, 1975; COD 1540060). The relaxed volume is 14.7% smaller. In the measured cell, the relaxed fractional coordinates put every atom within 0.05 Å of its measured place."], "notes_on_the_results": {"notes": ["Relaxed Ce₃Al: space group P6_3/mmc, 8 atoms in the primitive cell, 24.96 Å³ per atom, 7.44 g/cm³", "Neighbours: Ce has 8 Ce (2 at 3.07, 4 at 3.32 and 2 at 3.61 Å) and 4 Al (2 at 3.13 and 2 at 3.34 Å) [anticuboctahedron]. Al has 12 Ce (6 at 3.13 and 6 at 3.34 Å) [anticuboctahedron].", "DFT ends in this structure both from the starting structure and from a learned potential's guess.", "Formation energy: −0.134 eV per atom, from fcc Ce (space group Fm-3m) and fcc Al (space group Fm-3m).", "Magnetism: undecided, since the lowest states are too close to rank with confidence. One has opposed spins and no net moment, and the results here are for another, which is ferromagnetic, with a net moment of 1.69 μB per formula unit (μ₀M = 0.197 T). The moments within atomic spheres, whose radii are about 0.4 of each atom's shortest bond and so grow with it, are Ce 0.48 μB. DFT often gives a metal weak moments that the real one lacks, so these may not be real.", "This is the lowest state found from 14 collinear starts. On the structure relaxed from parallel spins, rougher runs with fewer k-points give the states these energies in meV per Ce, by the share of Ce–Ce pairs that are opposed: parallel, 0; none at 3.07 Å and half at 3.32 Å (0.3 μB on Ce), +2.4; no moments, +3.2; 2/3 at 3.07 Å and none at 3.32 Å (0.2 μB on Ce), +3.7. With the full k-points, and relaxed only where that promised a gain, the best other state lies 2.2 meV per Ce higher. The list leaves out further states, from +3.7 up.", "Band gap (optB86b-vdW): none, so it is a metal. The density of states at the Fermi level, averaged over about 0.1 eV, is 3.18 per eV per atom. Its spin polarisation is 37%, in favour of the majority spin."]}, "run_times": {"this_calculation": ["VASP, optB86b-vdW single point, 14 runs (8 atoms): from 41 s (150 k-points, light settings) to 5.5 min (150 k-points, spin-polarised, light settings) on 16 vCPUs, summing to 38 min.", "VASP, optB86b-vdW single point, 6 runs (16 atoms, spin-polarised): from 3.5 min (75 k-points, light settings) to 8.0 min (108 k-points, light settings) on 32 vCPUs, summing to 39 min.", "The learned potential PET-OMat, finite-difference Hessian to precondition DFT's relaxation, 5 runs (8 atoms): 9 to 12 s each on 4 vCPUs (AMD EPYC), summing to 51 s.", "VASP, optB86b-vdW relaxation, 5 runs (8 atoms): from 2.3 min (80 k-points, 4 steps) to 12 min (150 k-points, spin-polarised, 5 steps) on 16 vCPUs, summing to 35 min.", "VASP, optB86b-vdW single point with band energies (8 atoms, 288 k-points, bands at 68 k-points, spin-polarised): 5.9 min on 16 vCPUs (AMD EPYC).", "Together these used 42 vCPU-hours."]}}